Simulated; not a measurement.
{"step": "Ta(HI)N* → TaN* + HI*", "face": "ε-TaN(10-11)", "about": "Part of a network of reactions for the thermal atomic layer deposition of TaN on itself. The slab was cut from the crystal at rev-vdW-DF2's lattice (a = 5.210, c = 2.913 Å), and is 9.2 Å thick, with its lowest 58% of atoms held and N outermost. In rev-vdW-DF2 it had the lowest surface energy of 12 endings with the film's own formula, of 4 low-index faces that aren't polar, each in its smallest cell. In rev-vdW-DF2's tests of this slab with Cl, CO and an adatom, a finer k-mesh than the energies' moved an energy of adsorption by up to 0.02 eV (0.7%), a wider cell (where the site was the same) by 0.006 eV (0.3%), and more held layers by 0.03 eV (1.1%), where the percentages are of those energies' mean size. Vibrations are taken on a rigid slab, so by the reduced mass the stretch of a bond to one of its N, other than H's, can be a quarter or more too low. The film is taken to be this form of the crystal, though it may grow in another, or be amorphous.", "method": "Plane-wave PAW DFT in our DFT code. rev-vdW-DF2 made the structures and vibrations, from starts that learned potentials proposed, and r²SCAN+rVV10, optB88-vdW and RPBE are single points on those structures. optB88-vdW is close kin to rev-vdW-DF2, so their agreement shows little, and RPBE has no dispersion, so it binds large fragments too weakly. A star marks what is adsorbed. Each fragment is alone in its cell on a clean face, where a film that grows is crowded and rough. Energies are electronic, with no zero-point energy unless they say so. The slab is Ta48N48, with its lowest 56 atoms held, in a cell of 1.12 nm² by 27.5 Å, with a dipole correction. Its k-mesh is 2×2 shifted for structures and 3×3 shifted for energies, which are extrapolated from a Gaussian smearing of 0.2 eV. Each energy had a search for lower electronic states. rev-vdW-DF2's also tested for a magnet, and the other methods have spin only where it found one. Wavenumbers are with the slab held still, so by the reduced mass the stretch of a bond to one of its atoms is too low, by up to about half where that atom is much the lighter. Reactants and products are each at their lowest found, and apart, from runs that aren't among those timed here. Atoms count as bonded within 1.22 times the sum of their covalent radii plus 0.1 Å, and hollows of different stacking aren't told apart.", "search": "The learned potential PET-MAD began 18 scans and 40 guesses with the bonds half made, and refined the lowest, which it also tried at 24 other places. Another learned potential climbed from 32 copies of the lowest tops. DFT tried 2 of the lowest paths, and a lower one may exist. Moves between sites and conformers are taken to be faster than the step. One calculator jumped between all these structures, which is the likely cause of any warning on its trajectory's energy.", "known_errors": ["Against 15 barriers of small molecules on Ru, Rh, Ir and NiAl, derived from measurements (three are those of functionals that match molecular beams, one of them RPBE), the mean absolute error was 0.41 eV (46% of the mean size) in rev-vdW-DF2, 0.50 (55%) in r²SCAN+rVV10, 0.35 (39%) in optB88-vdW and 0.16 (18%) in RPBE. On average rev-vdW-DF2 put the 7 from the gas 0.56 eV (77%) too low, the 5 splittings on the surface 0.29 eV (31%) too low and the 3 recombinations 0.28 eV (22%) too high. In rev-vdW-DF2, 29 differences between them of over 0.2 eV (0.87 on average) were 58% off, and 86% had the right sign. So rev-vdW-DF2 missed our pass mark (0.2 eV and 25%, with differences under 50% off and 85% right in sign). RPBE met it. Trends between faces are barely tested. No measured case had a halogen, a precursor or a large ligand, or was on Mo or a silicide.", "In all 26 whole reactions that were checked against tabulated enthalpies (of metal halides, carbonyls and RuO₄), all four methods put the way from the gaseous precursor to the film too far uphill, by a mean 1.6 to 1.9 eV a molecule (47% to 57% of the mean size). Their spread doesn't show this error, and how it's shared among the steps is unknown.", "A random 162 steps were searched again on PET-MAD alone, about three times as hard and from another seed. In rev-vdW-DF2 its top was over 0.1 eV lower (about 14% of a typical barrier) in 24, and that much higher in 11. Only 10 of the lower ones were converged saddles that lead to the products, and those were at most 0.5 eV lower.", "As a test of the program alone, VASP made r²SCAN+rVV10 single points on the same structures for 1099 steps of smaller fragments without spin. Its barriers differed from our DFT code's by a mean 0.004 eV (0.6% of their mean size), and by at most 0.03."], "outcome": "The top is a saddle that was converged on DFT's forces, with a negative curvature along its mode. DFT relaxations from its two sides gave the structures before and after it. Those could stop at 0.05 eV/Å, so either may be a shelf and no true minimum. The saddle's mode hardly changes the reacting Ta–I distance, so it's mainly another motion, such as a turn, a slide or an approach to the slab.", "top_above_the_reactants_eV": {"rev-vdW-DF2": 0.41, "r²SCAN+rVV10": 0.52, "optB88-vdW": 0.51, "RPBE": 0.52, "range": "0.11 eV, 22% of their mean size (0.11 eV without RPBE)"}, "reaction_energy_eV": {"rev-vdW-DF2": -0.34, "r²SCAN+rVV10": -0.32, "optB88-vdW": -0.33, "RPBE": -0.24, "range": "0.10 eV, 33% of their mean size (0.02 eV without RPBE)", "signs": "agree"}, "rates": {"about": "By transition-state theory, at kT/h over the highest in free energy of the top and the two sides, with no tunnelling, diffusion or count of equivalent paths. Where two fragments meet, a constant is per site, and is to be multiplied by both coverages. The adsorbate's atoms vibrate harmonically on a rigid slab, with imaginary modes and those under 50 cm⁻¹ raised to that, which understates the entropy of what is loosely bound.", "°C": [200, 300, 400], "forward": {"rev-vdW-DF2_zero_point_change_to_the_top_eV": -0.08, "rev-vdW-DF2_prefactor_over_the_top_at_300_°C_per_s": "6.8e+12", "log10_rate_constant_per_s": {"rev-vdW-DF2": [9.3, 9.9, 10.4], "r²SCAN+rVV10": [8.1, 9.0, 9.6], "optB88-vdW": [8.2, 9.1, 9.7], "RPBE": [8.1, 8.9, 9.6], "range": [1.2, 1.0, 0.8], "range_without_RPBE": [1.2, 0.9, 0.8]}}, "backward": {"rev-vdW-DF2_zero_point_change_to_the_top_eV": -0.07, "rev-vdW-DF2_prefactor_over_the_top_at_300_°C_per_s": "1.3e+13", "log10_rate_constant_per_s": {"rev-vdW-DF2": [5.7, 7.1, 8.0], "r²SCAN+rVV10": [4.8, 6.3, 7.4], "optB88-vdW": [4.8, 6.3, 7.4], "RPBE": [5.6, 7.0, 7.9], "range": [0.9, 0.8, 0.6], "range_without_RPBE": [0.9, 0.8, 0.6]}}}, "in_rev-vdW-DF2": {"apart": {"Ta(HI)N*": "Ta to 1 N and 4 Ta; N to 2 Ta", "TaN*": "Ta to 1 N and 4 Ta; N to 2 Ta", "HI*": "I to 2 Ta"}, "along_the_path": {"before": {"eV_against_the_top_on_the_structures_mesh": -0.39, "parting_Ta1–I2_Å": 2.76, "bonded": "Ta to 2 N and 4 Ta; N to 2 Ta"}, "top": {"eV_against_the_top_on_the_structures_mesh": 0.0, "parting_Ta1–I2_Å": 2.93, "bonded": "Ta to 2 N and 4 Ta; I to 1 Ta; N to 2 Ta"}, "after": {"eV_against_the_top_on_the_structures_mesh": -2.99, "parting_Ta1–I2_Å": 4.24, "bonded": "Ta to 2 N and 4 Ta; I to 3 Ta; N to 2 Ta"}}, "at_the_top": {"bonds_to_the_slab_Å": {"Ta1–N(s)": [1.99, 2.05], "Ta1–Ta(s)": [2.83, 2.97, 3.0, 3.41], "I2–Ta(s)": [3.23], "N4–Ta(s)": [2.13, 2.26]}, "own_bonds_Å": {"Ta1–I2": 2.93, "I2–H3": 1.82, "Ta1–N4": 1.88}, "bader_charge_e": 0.07, "bader_charges_e": {"Ta1": 1.76, "I2": -0.14, "H3": -0.17, "N4": -1.38}, "work_function_eV": {"clean": 4.28, "with_it": 3.97}, "d_band_centre_of_the_bonded_atoms_when_clean_eV": 0.95, "largest_move_of_a_slab_atom_Å": 0.23, "wavenumbers_cm-1": "612i 29 52 83 107 161 184 216 313 462 680 1113", "structure_Å": "Ta1 0.00 0.00 0.99; I2 1.14 2.38 2.26; H3 0.38 1.58 3.71; N4 1.46 -1.17 0.78; Ta(s) -1.67 0.26 -1.27; Ta(s) 0.30 2.87 -0.82; Ta(s) 0.37 -2.40 -0.77; N(s) 0.41 0.82 -0.84; Ta(s) 2.56 0.13 -0.50; N(s) -1.25 -1.32 0.20"}}, "notes": ["Past the top further bonds part, to give TaHN* + I*, so the path doesn't end at the equation's products, and any backward rate follows only from detailed balance."], "run_times": ["a search for a fragment's poses with the learned potential PET-MAD (100 atoms): 719 s on 16 vCPUs (AMD EPYC).", "a search for a step's saddles with the learned potential PET-MAD (100 atoms): 1,564 s on 16 vCPUs (Intel Xeon).", "rev-vdW-DF2 search for a saddle and its ends in our DFT code, with the learned potential PET-MAD choosing the steps, 2 runs (100 atoms): 1,458 to 2,071 s each on 16 vCPUs (AMD EPYC, Intel Xeon).", "rev-vdW-DF2 relaxation of a slab in our DFT code (96 atoms): 72 s on 16 vCPUs (AMD EPYC).", "rev-vdW-DF2 single point on a slab in our DFT code, with a search for lower electronic states, 3 runs (96 to 100 atoms): 88 to 1,598 s each on 16 vCPUs (AMD EPYC, Intel Xeon).", "r²SCAN+rVV10 single point on a slab in our DFT code, with a search for lower electronic states, 2 runs (96 to 100 atoms): 280 to 441 s each on 16 vCPUs (AMD EPYC, Intel Xeon).", "optB88-vdW single point on a slab in our DFT code, with a search for lower electronic states, 2 runs (96 to 100 atoms): 127 to 132 s each on 16 vCPUs (Intel Xeon).", "RPBE single point on a slab in our DFT code, with a search for lower electronic states, 2 runs (96 to 100 atoms): 103 to 244 s each on 16 vCPUs (AMD EPYC, Intel Xeon).", "searches for saddles and their ends with a learned potential, and not DFT (100 atoms): 40 s on one shared H100.", "rev-vdW-DF2 force constants of an adsorbate by finite differences in our DFT code (100 atoms): 655 s on 16 vCPUs (AMD EPYC)."]}